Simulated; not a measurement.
{"formula": "Sr3CaCu2O6", "space_group": "Cm", "property": "relaxed structure and formation energy", "method": {"name": "r²SCAN", "program": "dft", "known_error": "On oxides and halides in our tests, it missed measured formation enthalpies by 0.07 eV per atom and volumes by 1% on average. Its competing phases and elements may have used any of our builds. Put on one zero, their energies agreed within 0.13 meV per atom in nine of ten, but about one magnetic run in fifty ended in another state."}, "notes": ["A learned potential took the relaxation's first steps, and DFT finished it. No distortion of lower symmetry was looked for, except any that an order of spins or orbitals brings, so the crystal may be unstable against one.", "The hull is built from a list of measured and predicted phases of these elements, in the same method. Most of those were relaxed by a learned potential and then loosely by DFT, which in a few left the potential's cell as it was.", "In our tests the cohesive energies of 22 transition metals missed by 0.4 eV per atom on average, and a compound carries its elements' errors in proportion.", "A label such as Sr1 counts that element's sites, in the structure's order.", "The formation energy is relative to fcc Sr (ferromagnetic in r²SCAN, unlike the real metal; the moments lower that metal by about 8 meV per Sr atom), fcc Ca, fcc Cu and O₂ molecules.", "Our list of phases has no other structure of this formula, so none was compared.", "The relaxed crystal is itself among the listed phases, one from the Materials Project.", "Its gap is called direct or indirect in the zone of the magnetic cell, which is twice as large as the crystal's primitive cell and folds its bands.", "r²SCAN can choose the wrong magnetic order, or give one to a crystal that really has none."], "caution": "Some of these results are doubtful; see the notes after them.", "values": {"formation_energy_eV_per_atom": -2.332, "energy_above_hull_meV_per_atom": 11, "cohesive_energy_eV_per_atom": 5.02, "band_gap_eV": 1.05, "gap_is_direct": false, "least_direct_gap_eV": 1.09, "density_g_per_cm3": 5.21, "volume_Å3_per_atom": 13.96, "magnetic_order": "antiferromagnetic", "kind_of_order_is_decided_in_this_method": true, "net_moment_μB_per_formula_unit": 0.0, "dimensions_of_bonding": 3, "is_polar": true, "nearest_neighbours_Å": {"Cu–O": 1.93, "Ca–O": 2.44, "Sr–O": 2.45}, "neighbours": {"Sr1 and Sr2": "7 O at 2.45 to 2.61 Å", "Sr3": "7 O (1 at 2.47, 2 at 2.54 and 4 at 2.65 Å)", "Ca": "7 O at 2.44 to 2.55 Å", "Cu1 and Cu2": "4 O at 1.93 to 1.98 Å [CuO₄ square]", "O1 and O2": "2 Cu at 1.94 Å (178° apart), 1 Ca at 2.45 Å and 3 Sr at 2.52 to 2.61 Å", "O3": "1 Cu at 1.98 Å, 1 Ca at 2.44 Å and 4 Sr at 2.59 Å", "O4": "1 Cu at 1.95 Å and 5 Sr (1 at 2.47 and 4 at 2.61 Å)", "O5 and O6": "1 Cu at 1.93 to 1.94 Å, 3 Sr at 2.45 to 2.65 Å and 2 Ca at 2.54 to 2.55 Å"}, "shortest_distances_of_other_pairs_Å": {"Ca–Cu": 3.14, "Sr–Cu": 3.16, "Cu–Cu": 3.33, "Sr–Sr": 3.42, "Sr–Ca": 3.45, "Ca–Ca": 3.88}, "lowest_mixture_of_other_formulas": [{"formula": "Sr2CuO3", "space_group": "Immm", "share_of_atoms": 0.75, "formation_energy_eV_per_atom": -2.317, "structure_is_from": "the Materials Project"}, {"formula": "Ca2CuO3", "space_group": "Immm", "share_of_atoms": 0.25, "formation_energy_eV_per_atom": -2.418, "structure_is_from": "the Materials Project"}], "energy_above_that_mixture_meV_per_atom": 11}, "structure": {"cell": {"a": 12.984, "b": 3.881, "c": 6.897, "beta": 105.38}, "sites": [["Sr", "2a", 0, 0, 0], ["Sr", "2a", 0.002, 0, 0.4969], ["Sr", "2a", 0.2964, 0, 0.6463], ["Ca", "2a", 0.2959, 0, 0.1459], ["Cu", "2a", 0.649, 0, 0.3141], ["Cu", "2a", 0.6499, 0, 0.8316], ["O", "2a", 0.1521, 0, 0.3156], ["O", "2a", 0.1526, 0, 0.8334], ["O", "2a", 0.4906, 0, 0.2435], ["O", "2a", 0.4941, 0, 0.7446], ["O", "2a", 0.8041, 0, 0.3887], ["O", "2a", 0.804, 0, 0.9119]], "relaxed_in": "r²SCAN", "before_relaxation": {"source": "a calculated one from the Materials Project", "space_group": "Cm", "cell": {"a": 13.029, "b": 3.937, "c": 6.967, "beta": 105.5}, "sites": [["Sr", "2a", 0, 0, 0], ["Sr", "2a", 0.0006, 0, 0.4951], ["Sr", "2a", 0.2957, 0, 0.6453], ["Ca", "2a", 0.2941, 0, 0.1446], ["Cu", "2a", 0.6477, 0, 0.3155], ["Cu", "2a", 0.6493, 0, 0.828], ["O", "2a", 0.1514, 0, 0.3159], ["O", "2a", 0.152, 0, 0.8311], ["O", "2a", 0.4882, 0, 0.2421], ["O", "2a", 0.4936, 0, 0.7437], ["O", "2a", 0.8032, 0, 0.3884], ["O", "2a", 0.8032, 0, 0.91]]}}, "notes_on_the_results": {"notes": ["Through its 7 O, Sr1 shares faces with 2 Sr, edges with 4 Sr, 3 Ca and 4 Cu, and corners with 6 Sr and 1 Cu. Through its 7 O, Sr2 shares faces with 2 Sr, edges with 5 Sr, 2 Ca and 4 Cu, and corners with 4 Sr, 2 Ca and 1 Cu. Through its 7 O, Sr3 shares faces with 2 Ca, edges with 7 Sr and 4 Cu, and corners with 2 Sr, 4 Ca and 1 Cu. Through its 7 O, Ca shares faces with 2 Sr, edges with 5 Sr, 2 Ca and 4 Cu, and corners with 6 Sr and 1 Cu. Through its 4 O, Cu1 shares edges with 6 Sr and 2 Ca, and corners with 1 Sr, 1 Ca and 2 Cu (Cu–O–Cu 178°). Through its 4 O, Cu2 shares edges with 6 Sr and 2 Ca, and corners with 2 Sr and 2 Cu (Cu–O–Cu 178°).", "Without a U, the gap in r²SCAN of a compound with moments on an open d shell can be several times too narrow."]}, "run_times": {"relaxation_and_ground_state": ["The learned potential PET-MAD, first guess at the structure, which DFT may not use (12 atoms): 12 s on 4 vCPUs (AMD EPYC).", "r²SCAN single point, 5 runs (12 atoms): from 19 s to 32 s (both of those: 72 k-points, spin-polarised) on 4 vCPUs (AMD EPYC), summing to 1.9 min.", "r²SCAN single point, 14 runs: from 16 s (12 atoms, 160 k-points, spin-polarised, light settings) to 44 s (24 atoms, 120 k-points, spin-polarised) on 16 vCPUs, summing to 6.2 min.", "r²SCAN relaxation, 6 runs (spin-polarised): from 30 s (24 atoms, 36 k-points, 6 steps) to 48 s (12 atoms, 240 k-points, 5 steps) on 16 vCPUs (AMD EPYC), summing to 3.7 min.", "r²SCAN single point with band energies, 3 runs (24 atoms, 120 k-points, spin-polarised): from 52 s (bands at 30 k-points) to 1.9 min (bands at 90 k-points) on 16 vCPUs (AMD EPYC), summing to 4.6 min.", "Together these used 4.0 vCPU-hours."]}}